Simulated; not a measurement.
{"formula": "ScPdPtCu", "space_group": "F-43m", "property": "optical response and colour of a metal", "method": {"name": "r²SCAN", "program": "dft", "known_error": "In our tests on 21 metals, its reflectance near 633 nm missed the measured one by 4 percentage points in the median, but by 19 to 28 in copper, TiN and AuAl₂, and in an earlier test by 38 in VN."}, "notes": ["The spectrum is that of independent particles, without local fields or spin–orbit coupling. The free electrons' damping isn't calculated, but taken as 0.1 eV. The transitions between bands are smeared by 0.1 eV, and their lifetimes, which would smooth peaks and dips, are left out.", "A reflectance is a flat surface's at normal incidence, and the colour is that of its mirror reflection in daylight. They and ε are means over polarisations. The film is free-standing and has that mean ε, and the sunlight is AM1.5G. The sphere is far smaller than the wavelength, and a value for a range is a mean over photon energy. The dip is the lowest clear local minimum from 390 to 750 nm, and its place is only rough.", "r²SCAN puts the filled d bands of Cu too high, so any transitions from them begin too low, in a true metal by some tenths of an eV.", "The lowest plasmon is taken as the first energy at which ε₁ rises through zero with an ε₂ under 2, or under 5 if that zero is sharp. The strongest peak of energy loss can lie far higher. Over 8 eV ε₁ often grazes zero, so the plasmon can be many eV wide, and another zero could have counted. Its energy hasn't been tested against measurement."], "structure": {"cell": {"a": 6.257}, "sites": [["Sc", "4a", 0, 0, 0], ["Pd", "4c", 0.25, 0.25, 0.25], ["Pt", "4d", 0.75, 0.75, 0.75], ["Cu", "4b", 0.5, 0.5, 0.5]], "relaxed_in": "r²SCAN", "starting_structure": "a calculated one from the Alexandria database"}, "values": {"unscreened_plasma_energy_of_free_electrons_eV": 4.98, "lowest_plasmon_eV": 11.95, "interband_onset_eV": null, "reflectance_percent": {"450 nm": 47, "550 nm": 50, "633 nm": 58, "650 nm": 59}, "permittivity_at_633_nm": {"ε1": -5.6, "ε2": 16}, "dip_in_reflectance": {"wavelength_nm": 400, "reflectance_percent": 43}, "interband_ε2": {"0.5 eV": 108, "0.75 eV": 71, "1 eV": 24, "1.25 eV": 13, "1.5 eV": 14, "2 eV": 15, "3 eV": 12, "5 eV": 9.2}, "plasmonic_quality_−ε1/ε2_at_633_nm": 0.35, "colour_CIELAB": {"L*": 77, "a*": 5, "b*": 4, "C*": 6}, "sunlight_absorbed_by_an_opaque_piece_percent": 37, "daylight_through_a_10_nm_film_percent": 32, "absorption_of_a_small_sphere_in_water_um2_per_um3": {"400 to 700 nm": 19, "700 to 1350 nm": 6.4}, "mean_interband_ε2_from_800_to_2500_nm": 40}, "ground_state": {"method": "r²SCAN", "program": "dft", "energy_above_hull_meV_per_atom": 85, "magnetic_order": "none"}, "notes_on_the_results": {"notes": ["The mean ε₁ first rises through zero at 3.01 eV, but with an ε₂ of 12 that is too damped to count as a plasmon. The lowest zero that is sharp, or has little loss, is the plasmon at 11.95 eV.", "Up to 8 eV, the mean ε₂ of the transitions between bands has local peaks of 20 at 1.8 eV and 17 at 4.4 eV. It is already over 1 at 0.3 eV, the lowest energy that is looked at, so no onset is given. A clear window, in which it stays under 1 just above the plasmon, is looked for only where the plasmon lies under 5 eV.", "Between 0.5 and 5 eV, a small sphere of it in water absorbs with its most prominent peak at 3.96 eV, where its cross-section for each volume is 44 μm² per μm³ and ε is −0.35 + 8.5i. By 5 eV that cross-section has risen further, to 58. The sphere's plasmon needs ε₁ near −3.5 and a small ε₂."]}, "run_times": {"this_property": ["r²SCAN single point with independent-particle optics (4 atoms, 1,024 k-points, 69 bands, k·p interpolation between the k-points): 34 s on 4 vCPUs (Intel Xeon)."]}}